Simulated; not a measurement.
{"property": "XPS core-level shifts at a defect", "host": "crystalline InGaZnO₄, with Ga and Zn ordered in rows", "formula": "InGaZnO4", "space_group": "P2/m", "defect": "Hf on a site of In next to Hf on a site of In", "symbol": "Hf_In–Hf_In(+2)", "charge": 2, "series": ["Core-level shifts of Hf in crystalline InGaZnO₄, with Ga and Zn ordered in rows", "Core-level shifts of the host's atoms around a guest on a site of In next to Hf on a site of In in crystalline InGaZnO₄, with Ga and Zn ordered in rows"], "method": "Every value is calculated by DFT, and not measured, in the plane-wave PAW program VASP 6.6.1. The cell has 168 sites, on a lattice from r²SCAN in our DFT code, with one mean-value k-point, a cutoff of 410 eV, a finer grid for the density than usual and the PAW files Ga_d_GW, Hf_sv_GW, In_d, O and Zn. The start is the lowest state of this charge in an earlier search of many sites, shapes and spins, in r²SCAN and HSE06. Its relaxation is in the meta-GGA r²SCAN, as a closed shell. That state's bonds, charges and core levels are used to choose at most three atoms, within 5.5 Å of the defect. On that structure, r²SCAN, the screened hybrid HSE06 and the GGA PBEsol give each one's binding energy as the difference of two total energies (ΔSCF), without and with a whole core hole. Its electron leaves the cell, the valence electrons relax, and the atoms and the other core electrons are held. The hole has no spin, and there is no spin–orbit coupling. Such an energy holds a constant of the PAW file, so only its shift is given, from a reference in the same supercell. Our own code aligns each cell with the perfect one by its far atoms' core levels, and takes out the potential of a charged defect's images, as Kumagai and Oba's point charges (Phys. Rev. B 89, 195205) in the crystal's calculated static permittivity. Bader charges are from critic2, with the smooth valence density summed in the whole density's basins, so they can differ from all-electron ones. The warm-ups start from neutral atoms' density, which in a charged cell draws a harmless warning from VASP's mixer (BRMIX).", "definitions": "A positive shift is to a higher binding energy. It's that between two peaks of one sample, with one Fermi level, in the limit of few defects. A defect that moves the Fermi level also moves all the peaks together, which isn't counted. A charged defect's own potential is counted, with no screening by free carriers or by a nearby defect of the other sign. The initial-state part is from the Kohn–Sham core level in the ground state, and the screening part is the rest, which is negative where the electrons screen the hole better than at the reference. The final state is the one that an SCF with a closed shell reached, and there are no satellites, widths or intensities. Few atoms lie beside a dilute defect, so a shift doesn't show that its peak could be seen. A small v is a vacancy.", "lab_check": "This method missed its lab check, whose mark was a mean miss of 25%. On 36 shifts of a host's atom with one or two known bonds changed, r²SCAN's mean miss was 0.63 eV, or 56% of the measured shifts' mean size (59% in HSE06 and 52% in PBEsol). Of the 34 that were measured at 0.3 eV or more, it gave 33 the right sign and 1 almost no shift, but it gave the smaller shift of Si–H in silicon the wrong sign. All are lines of O, C, Si, Ge or As, so no metal's line was checked, and none was measured at a lone defect in a bulk crystal. They are of the same bond at a surface, at an interface or in a film, where its strain, screening and charge differ. Our shift was too large in 13 of the 14 where our defect was charged (mostly O–H), and too small in 15 of the 22 where it was neutral. On 6 shifts between two forms of a guest, mostly in heavily doped or implanted samples, r²SCAN's mean miss was 2.55 eV (89%), with every sign right. Most of that miss is from two shifts in SiO₂ between forms of opposite charge, which it made about 2.5 times too large.", "known_error": "In our tests in r²SCAN, a cell about twice as large moved 35 shifts at 16 charged defects by a mean 0.02 eV (1.5% of their mean size) and at most 0.08, and 12 shifts at 6 neutral ones by a mean 0.04 eV (6%) and at most 0.15, at a deep defect in silicon. A cutoff of 600 eV with harder PAW files for the light elements moved 20 shifts by a mean 0.01 eV (0.7%). Like atoms' core levels in the perfect cells differ by up to 0.04 eV, and mostly by under 0.01, so a shift of under 0.1 eV means little. Searching 61 defects again, with three times the random moves, found a lower state at 7 of their 183 stable charges (4%).", "notes": ["In our tests on a few gas molecules, this PAW file for Hf, with its frozen core, made Hf 4f shifts from the HfO₂ molecule's line about 0.3 eV (19%) larger than all-electron ΔSCF's in PySCF."], "lines": [{"line": "Hf 4f", "atom": "Hf1", "which": "the defect's own Hf", "neighbours_in_r²SCAN": "7 O at 2.08 to 2.30 Å", "Bader_charge_in_r²SCAN_e": 2.66, "against": "the line of Hf_Ga(+1) in the same crystal", "shift_eV": {"r²SCAN": 0.64, "HSE06": 0.61, "PBEsol": 0.61}, "agreement_between_methods": "The three methods agree on the sign. They span 0.03 eV, or 5% of their mean size.", "parts_in_r²SCAN_eV": {"initial_state": 0.71, "screening": -0.07}, "alignment_and_images_included_in_r²SCAN_eV": 0.15, "reference_sites_in_r²SCAN": [{"neighbours": "5 O at 1.95 to 2.18 Å", "Bader_charge_e": 2.54}]}, {"line": "O 1s", "atom": "O6", "which": "the O whose bonds the defect changes most, or one of several such, which is on or near a site of its own, 2.1 Å from the nearest part of the defect", "neighbours_in_r²SCAN": "1 Zn at 2.08 Å, 2 Hf at 2.09 to 2.18 Å and 1 In at 2.19 Å", "Bader_charge_in_r²SCAN_e": -1.32, "against": "the line of O on the same kind of site in the perfect crystal", "shift_eV": {"r²SCAN": 0.7, "HSE06": 0.72, "PBEsol": 0.69}, "shift_from_the_mean_line_of_all_its_sites_eV": {"r²SCAN": 0.46, "HSE06": 0.48, "PBEsol": 0.45}, "agreement_between_methods": "The three methods agree on the sign. They span 0.03 eV, or 4% of their mean size.", "parts_in_r²SCAN_eV": {"initial_state": 0.53, "screening": 0.17}, "alignment_and_images_included_in_r²SCAN_eV": 0.49, "reference_sites_in_r²SCAN": [{"share": 0.25, "neighbours": "2 Ga at 1.88 to 2.15 Å and 2 Zn at 1.97 to 1.98 Å", "Bader_charge_e": -1.3, "shift_from_the_mean_eV": 0.07}, {"share": 0.25, "neighbours": "2 Ga at 1.89 to 1.90 Å and 2 Zn at 1.99 to 2.34 Å", "Bader_charge_e": -1.3, "shift_from_the_mean_eV": 0.27}, {"is_this_atom's": true, "share": 0.25, "neighbours": "1 Zn at 1.98 Å and 3 In at 2.15 to 2.17 Å", "Bader_charge_e": -1.28, "shift_from_the_mean_eV": -0.24}, {"share": 0.25, "neighbours": "1 Ga at 1.94 Å and 3 In at 2.21 to 2.23 Å", "Bader_charge_e": -1.3, "shift_from_the_mean_eV": -0.1}]}, {"line": "O 1s", "atom": "O17", "which": "of the O at and around the defect, the one with the largest initial-state shift, which is on or near a site of its own, 5.0 Å from the nearest part of the defect", "neighbours_in_r²SCAN": "2 Ga at 1.86 to 2.05 Å and 2 Zn at 2.04 Å", "Bader_charge_in_r²SCAN_e": -1.3, "against": "the line of O on the same kind of site in the perfect crystal", "shift_eV": {"r²SCAN": 0.93, "HSE06": 0.95, "PBEsol": 0.89}, "shift_from_the_mean_line_of_all_its_sites_eV": {"r²SCAN": 1.0, "HSE06": 1.01, "PBEsol": 0.99}, "agreement_between_methods": "The three methods agree on the sign. They span 0.06 eV, or 6% of their mean size.", "parts_in_r²SCAN_eV": {"initial_state": 0.96, "screening": -0.03}, "alignment_and_images_included_in_r²SCAN_eV": 0.44, "reference_sites_in_r²SCAN": [{"is_this_atom's": true, "share": 0.25, "neighbours": "2 Ga at 1.88 to 2.15 Å and 2 Zn at 1.97 to 1.98 Å", "Bader_charge_e": -1.3, "shift_from_the_mean_eV": 0.07}, {"share": 0.25, "neighbours": "2 Ga at 1.89 to 1.90 Å and 2 Zn at 1.99 to 2.34 Å", "Bader_charge_e": -1.3, "shift_from_the_mean_eV": 0.27}, {"share": 0.25, "neighbours": "1 Zn at 1.98 Å and 3 In at 2.15 to 2.17 Å", "Bader_charge_e": -1.28, "shift_from_the_mean_eV": -0.24}, {"share": 0.25, "neighbours": "1 Ga at 1.94 Å and 3 In at 2.21 to 2.23 Å", "Bader_charge_e": -1.3, "shift_from_the_mean_eV": -0.1}]}], "structure_in_r²SCAN": {"shape": "One Hf lies 0.40 Å from a 6-fold site of In, with 7 O at 2.08 to 2.30 Å. One Hf lies 0.40 Å from a 6-fold site of In, with 7 O at 2.08 to 2.30 Å. Those two atoms are 3.37 Å apart. The site of In that holds Hf is of kind 1 of 2, which has 6 O at 2.17 to 2.23 Å in the perfect crystal. The site of In that holds Hf is of kind 1 of 2, which has 6 O at 2.17 to 2.23 Å in the perfect crystal.", "largest_force_eV_per_Å": 0.04, "triplet_above_the_closed_shell_at_this_structure_and_k_point_eV": 2.65, "nearest_and_most_shifted_atoms": {"columns": "atom, x, y and z (Å from the defect's middle), Bader charge (e), and initial-state shift (eV; Ga 2p, Hf 4f, O 1s and Zn 2p) from its own site in the perfect crystal, or for one of the defect's own atoms from its reference", "rows": ["Hf1 0.842 -1.405 0.400 +2.66 +0.71", "Hf2 -0.842 1.405 -0.399 +2.66 +0.71", "O3 -0.786 3.393 -1.007 -1.30 +0.43", "O4 0.787 -3.393 1.006 -1.30 +0.43", "O5 -0.878 -0.333 0.909 -1.32 +0.53", "O6 0.878 0.333 -0.908 -1.32 +0.53", "O7 -2.577 0.415 -1.082 -1.31 +0.47", "O8 2.577 -0.415 1.083 -1.31 +0.47", "O9 -2.374 2.295 0.880 -1.31 +0.46", "O10 2.374 -2.295 -0.880 -1.31 +0.46", "O11 -0.871 1.373 -2.694 -1.31 +0.69", "O12 0.872 -1.375 2.694 -1.31 +0.68", "O13 0.731 2.306 1.009 -1.33 +0.48", "O14 -0.730 -2.306 -1.010 -1.33 +0.47", "Zn15 -0.862 -0.442 2.987 +1.34 +0.61", "Zn16 0.863 0.437 -2.986 +1.34 +0.61", "O17 2.351 -0.525 5.105 -1.30 +0.96", "O18 -2.350 0.525 -5.107 -1.30 +0.95", "O19 -0.695 -0.480 5.226 -1.29 +0.80", "O20 0.698 0.479 -5.226 -1.29 +0.81", "O21 0.899 -3.212 5.242 -1.29 +0.84", "O22 -0.898 3.209 -5.244 -1.29 +0.84", "Ga23 0.841 -1.407 5.740 +1.89 +0.71", "Ga24 -0.838 1.404 -5.743 +1.89 +0.71"]}, "references": {"Hf_Ga(+1)": "One Hf lies on a 5-fold site of Ga, with 5 O at 1.95 to 2.18 Å."}, "primitive_cell_Å": ["6.6346 0.0248 0.0275", "-1.6479 2.8543 0.0000", "1.6985 0.9806 8.6074"], "supercell_matrix": [[-2, -3, 1], [0, 3, -1], [-1, -3, -1]], "nearest_image_Å": 13.2}, "run_times": ["r²SCAN relaxation in VASP, with core levels and a triplet's single point, 2 runs (168 atoms): 1,854 to 2,657 s each on 16 vCPUs (AMD EPYC).", "r²SCAN relaxation of the perfect cell in VASP, with core levels (168 atoms): 1,183 s on 16 vCPUs (AMD EPYC).", "r²SCAN single point in VASP, and its Bader charges in critic2, 3 runs (168 atoms): 544 to 1,165 s each on 16 vCPUs (AMD EPYC).", "r²SCAN single points without a core hole and with each, in VASP, from a semilocal warm-up, 3 runs (168 atoms): 1,651 to 4,131 s each on 16 vCPUs (AMD EPYC).", "HSE06 single point without a core hole, in VASP, from a semilocal warm-up, 3 runs (168 atoms): 2,836 to 4,701 s each on 16 vCPUs (AMD EPYC, Intel Xeon).", "HSE06 single point with a core hole, in VASP, from a semilocal warm-up, 8 runs (168 atoms): 2,297 to 3,963 s each on 16 vCPUs (AMD EPYC, Intel Xeon).", "PBEsol single points without a core hole and with each, in VASP, from a semilocal warm-up, 3 runs (168 atoms): 913 to 3,424 s each on 16 vCPUs (AMD EPYC, Intel Xeon).", "PBEsol single point without a core hole, in VASP, from a semilocal warm-up (168 atoms): 293 s on 16 vCPUs (AMD EPYC)."]}